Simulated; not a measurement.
{"formula": "Mg3Se2S", "space_group": "Immm", "property": "Seebeck coefficient against doping and temperature", "of": {"carriers": "electrons"}, "method": {"name": "Boltzmann equation at a constant relaxation time, on HSE06's bands with spin–orbit coupling, as our own script fitted them to its levels and r²SCAN's", "program": "The DFT code and BoltzTraP2 26.3.1", "known_error": "In our only tests with gaps over 1 eV in r²SCAN, on three oxides and TiCoSb, whose gaps reach 2.2 eV, it fell short of all 14 measured coefficients, typically by a third."}, "notes": ["BoltzTraP2 interpolated the bands from 299 k-points that symmetry leaves distinct, and misses further points near the edges by about 1 meV.", "Each mass is that of one parabolic band with as many electrons and the same conductivity or Seebeck coefficient.", "The values without an axis are for grains of all orientations side by side.", "While one sign of carrier conducts, the coefficient depends on how the relaxation time changes with energy, and not on its length. The second set of values has scattering in proportion to the density of states, which in doped crystals missed measurements by more, nearly always falling short, and sometimes had the wrong sign.", "The highest power factor is sought among the dopings of 10¹⁷ to 10²¹ per cm³ that give the coefficient the carriers' own sign, and leave the Fermi level within 0.5 eV of the gap.", "Doping only moves the Fermi level in the static crystal's bands, which is crude at 10²¹ per cm³. Phonon drag and polarons are left out, and whether the crystal can be so doped or so heated isn't calculated.", "The remaining notes are on the crystal's structure and ground state.", "The gap in r²SCAN is typically 20 to 30% too narrow, by our tests."], "values": {"net_doping_per_cm3": [1e+18, 1e+19, 1e+20, 1e+21], "seebeck_coefficient_microvolt_per_K": {"300 K": [-437, -244, -87, -21], "600 K": [-528, -332, -151, -42], "900 K": [-582, -385, -197, -61]}, "seebeck_coefficient_with_scattering_by_density_of_states_microvolt_per_K": {"300 K": [-384, -197, -59, -10], "600 K": [-478, -283, -111, -20], "900 K": [-531, -334, -151, -31]}, "seebeck_coefficient_by_axis_microvolt_per_K": {"a": {"300 K": [-438, -245, -87, -22], "600 K": [-529, -332, -151, -44], "900 K": [-583, -385, -197, -65]}, "b": {"300 K": [-435, -243, -87, -21], "600 K": [-527, -331, -151, -42], "900 K": [-582, -384, -196, -63]}, "c": {"300 K": [-438, -245, -87, -21], "600 K": [-529, -333, -151, -39], "900 K": [-583, -386, -197, -55]}}, "conductivity_over_relaxation_time_1e18_per_ohm_m_s": {"300 K": [0.092, 0.91, 8.8, 76], "600 K": [0.089, 0.89, 8.7, 75], "900 K": [0.086, 0.86, 8.4, 74]}, "conductivity_over_relaxation_time_by_axis_1e18_per_ohm_m_s": {"a": {"300 K": [0.091, 0.91, 8.8, 75], "600 K": [0.088, 0.88, 8.6, 75], "900 K": [0.086, 0.86, 8.4, 74]}, "b": {"300 K": [0.094, 0.93, 8.9, 76], "600 K": [0.09, 0.9, 8.7, 75], "900 K": [0.087, 0.87, 8.5, 74]}, "c": {"300 K": [0.09, 0.9, 8.8, 77], "600 K": [0.088, 0.88, 8.6, 75], "900 K": [0.086, 0.85, 8.4, 73]}}, "fermi_level_above_the_conduction_band_bottom_eV": {"300 K": [-0.06, 0.0, 0.11, 0.5], "600 K": [-0.19, -0.06, 0.1, 0.5], "900 K": [-0.33, -0.15, 0.06, 0.49]}, "conductivity_mass_in_electron_masses": {"300 K": [0.31, 0.31, 0.32, 0.37], "600 K": [0.32, 0.32, 0.33, 0.38], "900 K": [0.33, 0.33, 0.33, 0.38]}, "seebeck_mass_in_electron_masses": {"300 K": [0.64, 0.65, 0.66, 0.71], "600 K": [0.66, 0.66, 0.66, 0.7], "900 K": [0.66, 0.67, 0.67, 0.69]}, "highest_power_factor_over_relaxation_time_1e10_W_per_m_K2_s": {"300 K": 7.2, "600 K": 20, "900 K": 36}, "doping_at_that_power_factor_per_cm3": {"300 K": 5e+19, "600 K": 1e+20, "900 K": 2e+20}, "seebeck_coefficient_at_that_power_factor_microvolt_per_K": {"300 K": -126, "600 K": -133, "900 K": -135}, "gap_of_these_bands_eV": 2.82}, "structure": {"cell": {"a": 3.803, "b": 5.39, "c": 11.43}, "sites": [["Mg", "2a", 0, 0, 0], ["Mg", "4i", 0, 0, 0.3417], ["Se", "4j", 0.5, 0, 0.1672], ["S", "2d", 0.5, 0, 0.5]], "relaxed_in": "r²SCAN", "starting_structure": "a calculated one from the Alexandria database"}, "ground_state": {"method": "r²SCAN", "program": "dft", "energy_above_hull_meV_per_atom": 18, "magnetic_order": "none"}, "notes_on_the_results": {"notes": ["The bands are r²SCAN's, corrected by a fit to HSE06's own levels at 61 k-points. Near the edges the fit misses a point that is left out of it by about 1 meV, on average.", "The bands have a gap of 2.82 eV, against a gap of 2.60 eV in r²SCAN with spin–orbit coupling.", "Within 0.3 eV of their bottom, the conduction bands have minima at the zone-boundary point k = (0.5, 0, 0.5) (2 valleys) and at the zone-boundary point k = (0, 0, 1) (one valley, 0.01 eV higher). Here k is in the reciprocal axes of the conventional cell. Valleys with a barrier of under 15 meV between them count as one."]}, "run_times": {"this_property": ["r²SCAN+SOC single point with band energies, 3 runs (6 atoms, 72 k-points): from 10 s (bands at 65 k-points) to 13 s (bands at 126 k-points) on 16 vCPUs (AMD EPYC), summing to 35 s.", "r²SCAN+SOC single point with band energies (6 atoms, 72 k-points, bands at 15 k-points): 13 s on 4 vCPUs (AMD EPYC).", "Gaussian-process model of a hybrid's correction to the bands, 3 runs: 1 to 2 s each on 4 vCPUs (AMD EPYC), summing to 4 s.", "HSE06+SOC single point with band energies, 2 runs (6 atoms, 48 k-points, light settings): 34 s (bands at 26 k-points) and 35 s (bands at 20 k-points) on 16 vCPUs (AMD EPYC).", "BoltzTraP2, band interpolation and Boltzmann transport (6 atoms, 6 bands, 299 irreducible k-points): 5 s on 4 vCPUs (AMD EPYC).", "BoltzTraP2, band interpolation and search for valleys (6 atoms, 6 bands, 299 irreducible k-points): 3 s on 4 vCPUs (AMD EPYC).", "Together these used 29 vCPU-minutes."]}}